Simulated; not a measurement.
{"formula": "BaYCuS3", "space_group": "Cmcm", "property": "surface energy and band edges", "of": {"face": "(1 0 0)", "termination": "BaYCuS3, with BaYCuS3 at 2.01 Å beneath it as cut"}, "method": {"name": "r²SCAN on a slab, with HSE06 for the band edges that are marked so", "program": "dft", "known_error": "In our tests on ten faces, ionisation energies were on average 0.4 eV off in HSE06 and 0.8 in r²SCAN, and up to 1.1 and 1.7 too low (MgO), and seven faces' affinities 0.3 and 0.4 eV off on average, and up to 0.9 and 1.2; the surface energy is untested."}, "notes": ["The cut breaks 8.7 Ba–S (3.14 to 3.24 Å), 5.8 Y–S (2.76 Å) and 2.9 Cu–S (2.40 Å) bonds per nm², besides 5.8 Y–Cu (3.28 Å) contacts, for the two new faces together.", "The slab is bare and stoichiometric. A learned potential (PET-OMat) chose its cut and starting positions, from which r²SCAN relaxed it, with its middle held. A reconstruction may have been missed.", "The remaining notes are on the crystal's structure and ground state.", "r²SCAN puts Cu's and Ag's filled d levels too high, so such a compound's gap is typically 0.6 to 1.1 eV too narrow, and can close."], "values": {"surface_energy_J_per_m2": 0.91, "ionisation_energy_eV": 4.13, "electron_affinity_eV": 2.71, "ionisation_energy_hse06_eV": 4.68, "electron_affinity_hse06_eV": 2.57, "gap_at_face_eV": 1.41, "tensile_surface_stress_averaged_over_directions_N_per_m": 0.7, "outer_atoms_move_out_from_slab_middle_A": {"Ba": 0.03, "Y": -0.34, "Cu": -0.33, "S": {"least": -0.07, "greatest": 0.2}}}, "structure": {"cell": {"a": 4.012, "b": 13.524, "c": 10.242}, "sites": [["Ba", "4c", 0, 0.256, 0.25], ["Y", "4a", 0, 0, 0], ["Cu", "4c", 0, 0.5322, 0.25], ["S", "4c", 0, 0.9347, 0.25], ["S", "8f", 0, 0.3687, 0.5644]], "relaxed_in": "r²SCAN", "starting_structure": "a calculated one from the Materials Project", "slab": {"atoms": 108, "thickness_A": 18.1, "surface_cell": {"a": 10.24, "b": 13.52, "gamma": 90.0}}}, "ground_state": {"method": "r²SCAN", "program": "dft", "energy_above_hull_meV_per_atom": 0, "magnetic_order": "none"}, "run_times": {"this_property": ["The learned potential PET-OMat, first guess at the structure, which DFT may not use (12 atoms): 8 s on 4 vCPUs (AMD EPYC).", "The learned potential PET-OMat, screening and relaxations of candidate slabs, 3 runs (at most 128 atoms): from 32 s (1 face) to 3.5 min (13 faces) on 16 vCPUs (AMD EPYC), summing to 5.1 min.", "r²SCAN relaxation in a fixed cell, 2 runs (4 k-points, cell with vacuum): 18 s (36 atoms, 6 steps) and 31 s (48 atoms, 5 steps) on 16 vCPUs (AMD EPYC).", "r²SCAN single point, 4 runs: from 9 s (12 atoms, 60 k-points) to 62 s (36 atoms, 10 k-points, cell with vacuum) on 4 vCPUs (AMD EPYC), summing to 2.3 min.", "r²SCAN relaxation in a fixed cell, 4 runs (4 k-points, cell with vacuum): from 39 s (60 atoms, 6 steps) to 96 s (108 atoms, 6 steps) on 16 vCPUs (AMD EPYC), summing to 3.9 min.", "r²SCAN single point, 6 runs (cell with vacuum): from 16 s (48 atoms, 4 k-points) to 49 s (108 atoms, 4 k-points) on 16 vCPUs (AMD EPYC), summing to 3.4 min.", "r²SCAN single point, 3 runs: from 14 s (12 atoms, 48 k-points) to 48 s (36 atoms, 4 k-points, cell with vacuum) on 4 vCPUs (AMD EPYC), summing to 90 s.", "r²SCAN single point with band energies, 3 runs (cell with vacuum): from 81 s (60 atoms, 14 k-points, bands at 21 k-points) to 2.7 min (108 atoms, 4 k-points, bands at 12 k-points) on 16 vCPUs (AMD EPYC), summing to 5.8 min.", "r²SCAN single point with band energies, 2 runs (12 atoms, bands at 1 k-point): 10 s (24 k-points) and 12 s (81 k-points) on 4 vCPUs (AMD EPYC).", "HSE06 single point with band energies (12 atoms, 81 k-points, bands at 2 k-points): 24 s on 16 vCPUs (AMD EPYC).", "HSE06 single point, 3 runs (cell with vacuum): from 88 s (36 atoms, 4 k-points) to 1.8 min (72 atoms, 2 k-points) on 16 vCPUs (AMD EPYC), summing to 4.8 min.", "Together these used 6.7 vCPU-hours.", "These runs were for 3 cuts of its faces together."]}}